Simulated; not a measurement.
{"material": "amorphous Si₆₈Ge₂₀B₁₂ oxide", "family": "silicate glasses and oxynitrides", "design": {"base": "Si", "second": "Ge", "second_percent": 20, "third": "B", "third_percent": 12, "fourth": null, "fourth_percent": 0, "nitrogen": 0}, "nominal_atomic_percent": {"B": 4.08, "Ge": 6.8, "O": 65.99, "Si": 23.13}, "method": "One cell of this glass, which learned potentials quenched from the melt and DFT then relaxed. One cell's values scatter about the glass's. Springs kept the hot anions from pairing. So fast a quench leaves more disorder than a real glass has, and the composition may really crystallise or unmix. VASP then calculated the cells in r²SCAN+rVV10 at one k-point, without spin. A cell counts as relaxed if no force is over 0.15 eV/Å. A learned potential proposes how the ions follow a strain or a field, and directions in which it slides are pinned. That can leave one cell's modulus a fifth too high. The moduli are Voigt's averages, an upper bound. Neighbours are counted within 1.32 times the cation's usual distance to its three nearest anions, and their means are over the cations. The mean bond length averages each kind of bond's median. The formation energy is from the elements' crystals and molecules, whose runs had their own cutoff and k-meshes, with no correction. The electrons' responses are plain r²SCAN's. The spectrum is of independent electrons on a finer mesh, with the empty bands raised by HSE06's shift. Tauc's line is fitted where α is 30,000 to 100,000 per cm, and no gap is given where it ends well below the cells' lowest transitions. The index is at 633 nm, from ε∞ in a finite field, with that spectrum's dispersion.", "check_against_measurements": {"summary": "Against measurements on dense films and bulk glasses of oxides and oxynitrides, this method's mean error, and its root-mean-square error in a change, were: density 1% low and 5% (45 cases); Young's modulus 18% low and 21% (29 cases); index 1% high and 3% (34 cases); dielectric constant κ 3% low and 37% (76 cases); Tauc gap 13% low and 23% (31 cases, and 1 with no value). Over amorphous materials of all sorts, they were 1% high and 2% for 50 bond lengths, and 1% high and 13% for 53 coordination numbers. No formation energy or thermal conductivity was compared.", "properties": {"density": {"bar": "met", "least_change_taken_as_resolved": "12%"}, "Young's modulus": {"bar": "missed, with an error in a change of 21% (23% among films), against a bar of 11% and 64% for predicting no change", "least_change_taken_as_resolved": "26%"}, "refractive index": {"bar": "missed, with an error in a change of 4.1% among films, against a bar of 3.5% and 19% for predicting no change", "least_change_taken_as_resolved": "7%"}, "dielectric constant κ": {"bar": "missed, with an error in a change of 37% (45% among films), against a bar of 15% and 90% for predicting no change", "least_change_taken_as_resolved": "45%"}, "Tauc gap": {"bar": "missed, with an error in a change of 23%, against a bar of 9% and 39% for predicting no change", "least_change_taken_as_resolved": "26%"}, "mean bond length": {"bar": "missed, with an error in a change of 2.7% among films, against a bar of 2% and 22% for predicting no change", "least_change_taken_as_resolved": "4%"}, "mean coordination number": {"bar": "missed, with an error in a change of 13% (15% among films), against a bar of 10% and 69% for predicting no change", "least_change_taken_as_resolved": "17%"}}}, "atoms_in_the_cell": {"B": 4, "Ge": 7, "O": 66, "Si": 23}, "density_g_per_cm3": 2.393, "youngs_modulus_gpa": 58.799, "mean_coordination": 3.882, "mean_bond_length_angstrom": 1.626, "formation_energy_ev_per_atom": -2.658, "static_dielectric_constant": 3.824, "refractive_index": 1.471, "tauc_gap_ev": 6.835, "bulk_modulus_gpa": 37.372, "shear_modulus_gpa": 23.752, "electronic_dielectric_constant": 2.139, "hse06_gap_between_levels_at_gamma_ev": 6.261, "failures": [], "structure_from_the_learned_potential": {"cubic_cell_side_angstrom": 11.639, "positions_angstrom": {"B": [[11.268, 11.303, 5.474], [0.277, 11.131, 0.55], [1.416, 11.064, 4.184], [4.74, 3.322, 7.912]], "Ge": [[6.819, 1.181, 11.277], [5.489, 9.453, 0.889], [0.669, 8.965, 2.587], [3.596, 2.827, 3.198], [10.955, 11.103, 8.259], [1.474, 2.101, 4.262], [4.278, 5.497, 4.12]], "O": [[10.974, 8.169, 3.364], [4.352, 9.78, 6.349], [10.699, 11.247, 4.21], [1.367, 4.454, 6.685], [5.727, 3.98, 7.235], [4.976, 10.843, 1.814], [7.039, 2.745, 10.591], [8.003, 3.071, 8.109], [7.77, 9.406, 9.152], [9.297, 9.638, 11.403], [9.753, 6.831, 7.512], [10.53, 11.432, 6.586], [7.148, 2.405, 5.662], [5.766, 1.021, 3.759], [9.273, 6.834, 4.951], [5.325, 6.387, 10.486], [6.33, 11.476, 5.962], [1.501, 7.708, 1.749], [2.83, 6.022, 3.3], [5.189, 8.997, 8.69], [7.973, 4.97, 6.319], [10.527, 9.406, 8.441], [6.278, 8.297, 1.972], [5.84, 9.389, 4.279], [6.881, 9.017, 6.666], [7.69, 5.066, 9.916], [4.3, 8.735, 11.472], [4.984, 2.11, 8.478], [7.697, 7.494, 10.925], [1.677, 9.812, 3.723], [9.646, 3.191, 10.034], [4.82, 4.071, 3.26], [6.868, 7.036, 8.46], [8.925, 9.419, 4.362], [2.847, 6.464, 7.549], [0.998, 11.226, 5.507], [0.401, 2.033, 10.15], [0.562, 7.442, 8.28], [5.521, 6.727, 4.1], [3.778, 5.005, 5.67], [1.868, 3.235, 2.945], [5.411, 0.501, 10.493], [11.143, 2.912, 7.847], [3.995, 11.309, 8.421], [10.031, 0.754, 9.0], [2.741, 7.181, 10.025], [9.009, 10.915, 2.108], [0.936, 11.41, 8.891], [3.885, 8.297, 2.744], [3.173, 2.167, 4.828], [6.773, 9.953, 11.496], [3.514, 3.906, 8.025], [1.395, 11.506, 11.516], [2.601, 9.041, 8.174], [6.532, 1.33, 1.335], [0.158, 10.049, 1.36], [2.9, 1.33, 9.998], [10.969, 8.528, 5.998], [4.005, 1.641, 2.001], [1.475, 0.539, 3.41], [3.575, 6.437, 0.787], [10.757, 0.171, 0.305], [0.169, 2.514, 5.327], [10.522, 4.735, 6.037], [8.368, 0.426, 11.282], [8.248, 0.419, 4.313]], "Si": [[10.701, 2.232, 9.26], [9.18, 10.9, 3.719], [3.994, 9.795, 7.93], [4.324, 0.926, 9.362], [1.399, 0.755, 10.138], [4.01, 7.179, 11.044], [2.863, 4.964, 6.979], [2.164, 7.527, 8.542], [6.875, 0.974, 4.942], [5.405, 8.16, 3.335], [7.233, 3.59, 6.787], [8.1, 3.522, 9.668], [7.928, 9.092, 10.743], [9.351, 5.834, 6.239], [6.877, 6.444, 9.975], [10.027, 8.246, 4.674], [11.622, 3.655, 6.503], [2.939, 7.112, 2.115], [5.862, 9.937, 5.787], [10.864, 8.054, 7.573], [9.319, 11.097, 0.519], [6.7, 8.622, 8.213], [5.329, 0.736, 2.218]]}}, "structure_relaxed_by_dft": {"cubic_cell_side_angstrom": 11.607, "positions_angstrom": {"B": [[11.233, 11.281, 5.469], [0.307, 11.101, 0.552], [1.424, 11.031, 4.189], [4.728, 3.31, 7.901]], "Ge": [[6.803, 1.154, 11.241], [5.476, 9.431, 0.874], [0.683, 8.94, 2.589], [3.598, 2.827, 3.191], [10.911, 11.083, 8.245], [1.47, 2.102, 4.247], [4.294, 5.485, 4.125]], "O": [[10.951, 8.156, 3.364], [4.332, 9.731, 6.309], [10.669, 11.224, 4.2], [1.368, 4.426, 6.653], [5.716, 3.986, 7.24], [4.94, 10.812, 1.799], [7.006, 2.722, 10.554], [7.997, 3.061, 8.088], [7.751, 9.389, 9.111], [9.288, 9.608, 11.362], [9.695, 6.821, 7.498], [10.48, 11.407, 6.575], [7.115, 2.407, 5.647], [5.725, 1.025, 3.752], [9.239, 6.817, 4.93], [5.297, 6.362, 10.442], [6.308, 11.448, 5.952], [1.502, 7.675, 1.749], [2.833, 5.997, 3.315], [5.171, 8.969, 8.652], [7.939, 4.96, 6.294], [10.487, 9.385, 8.439], [6.277, 8.272, 1.949], [5.839, 9.39, 4.239], [6.866, 8.985, 6.627], [7.659, 5.047, 9.897], [4.283, 8.705, 11.436], [4.988, 2.09, 8.443], [7.659, 7.482, 10.89], [1.692, 9.774, 3.737], [9.621, 3.193, 10.033], [4.84, 4.06, 3.262], [6.852, 7.01, 8.423], [8.889, 9.402, 4.352], [2.833, 6.445, 7.534], [0.996, 11.201, 5.512], [0.405, 2.035, 10.14], [0.539, 7.411, 8.262], [5.533, 6.723, 4.108], [3.791, 4.985, 5.67], [1.868, 3.249, 2.94], [5.393, 0.474, 10.46], [11.116, 2.9, 7.835], [3.978, 11.277, 8.371], [9.986, 0.761, 8.994], [2.708, 7.156, 10.01], [8.991, 10.885, 2.093], [0.929, 11.387, 8.868], [3.886, 8.265, 2.733], [3.173, 2.155, 4.821], [6.762, 9.946, 11.456], [3.498, 3.886, 8.018], [1.428, 11.471, 11.485], [2.578, 9.013, 8.148], [6.522, 1.308, 1.332], [0.172, 10.027, 1.37], [2.902, 1.34, 9.955], [10.924, 8.516, 5.992], [3.988, 1.651, 1.973], [1.468, 0.535, 3.404], [3.574, 6.398, 0.793], [10.752, 0.172, 0.297], [0.155, 2.502, 5.31], [10.49, 4.731, 6.035], [8.363, 0.429, 11.239], [8.212, 0.429, 4.287]], "Si": [[10.671, 2.233, 9.253], [9.152, 10.88, 3.703], [3.972, 9.761, 7.89], [4.319, 0.914, 9.323], [1.408, 0.76, 10.112], [3.986, 7.147, 11.014], [2.856, 4.944, 6.967], [2.139, 7.503, 8.525], [6.842, 0.979, 4.927], [5.41, 8.142, 3.318], [7.211, 3.583, 6.774], [8.076, 3.508, 9.651], [7.913, 9.076, 10.702], [9.312, 5.824, 6.222], [6.85, 6.423, 9.941], [9.991, 8.229, 4.662], [11.584, 3.64, 6.487], [2.937, 7.075, 2.118], [5.846, 9.91, 5.756], [10.813, 8.037, 7.564], [9.312, 11.069, 0.508], [6.683, 8.596, 8.175], [5.303, 0.734, 2.208]]}}, "run_times": ["melt and quench on the learned potential PET-MAD-S 1.6 (with VASP's single points, to correct its pressure), 6 runs (97 to 100 atoms): 5,039 to 9,096 s each on 4 vCPUs (AMD EPYC).", "r²SCAN+rVV10 relaxation in VASP, 6 runs (97 to 100 atoms): 554 to 1,550 s each on 16 vCPUs (AMD EPYC, Intel Xeon).", "r²SCAN response to a field in VASP, 4 runs (97 to 100 atoms): 1,695 to 2,457 s each on 16 vCPUs (AMD EPYC).", "r²SCAN response to a field in VASP (again, by damped steps, as the Born charges had missed their sum rule) (100 atoms): 3,336 s on 16 vCPUs (AMD EPYC).", "r²SCAN+rVV10 force constants in VASP, 4 runs (97 to 100 atoms): 1,231 to 1,546 s each on 16 vCPUs (AMD EPYC).", "r²SCAN+rVV10 elastic constants in VASP, 6 runs (97 to 100 atoms): 1,417 to 2,894 s each on 16 vCPUs (AMD EPYC, Intel Xeon).", "HSE06 levels in VASP, 4 runs (97 to 100 atoms): 197 to 243 s each on 16 vCPUs (AMD EPYC).", "r²SCAN optical spectrum in VASP, 4 runs (97 to 100 atoms): 839 to 1,154 s each on 16 vCPUs (AMD EPYC)."]}